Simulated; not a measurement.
{"formula": "Sr2NiHfS5", "space_group": "Cmc2_1", "property": "Bader charges", "method": {"name": "r²SCAN, with Bader's analysis of the density", "program": "our DFT code", "known_error": "In our tests on over 100 crystals, our DFT code's and VASP's mean charges of an element differed by 0.01 e in the median, and by about 0.3 e at most, in perchlorates, where our DFT code's match a calculation with all the electrons."}, "notes": ["Sites are numbered by element in the order of the structure's list, and are given only where an element's atoms differ by 0.05 e or more.", "A Bader charge is not an oxidation state: in a salt it's usually smaller, and in an alloy it also counts how the atoms share the space.", "Our own script averages the atoms' charges, and gives any maximum of the density on a bond between two like atoms of a non-metal or metalloid to those atoms.", "The values leave out spin–orbit coupling.", "The remaining notes are on the crystal's structure and ground state.", "r²SCAN's large moments can open a gap in a chalcogenide or pnictide of Fe, Co or Ni that is really a metal, as FeSe is, though a real gap may also be over twice as wide.", "r²SCAN can choose the wrong magnetic order, or give one to a crystal that really has none."], "structure": {"cell": {"a": 3.927, "b": 16.965, "c": 12.14}, "sites": [["Sr", "4a", 0, 0.1196, 0], ["Sr", "4a", 0, 0.1135, 0.3606], ["Ni", "4a", 0, 0.437, 0.1149], ["Hf", "4a", 0, 0.2007, 0.6956], ["S", "4a", 0, 0.0498, 0.7004], ["S", "4a", 0, 0.295, 0.3355], ["S", "4a", 0, 0.3076, 0.0526], ["S", "4a", 0, 0.3469, 0.6821], ["S", "4a", 0, 0.4974, 0.95]], "relaxed_in": "r²SCAN", "starting_structure": "a calculated one from the Alexandria database"}, "values": {"mean_charges_e": {"Sr": 1.55, "Ni": 0.74, "Hf": 2.25, "S": -1.22}, "charges_of_unlike_sites_e": {"S1": -1.04, "S2": -1.3, "S3": -1.2, "S4": -1.34, "S5": -1.22}, "mean_basin_volumes_Å3": {"Sr": 18.4, "Ni": 12.2, "Hf": 12.5, "S": 28.1}}, "ground_state": {"method": "r²SCAN", "program": "our DFT code", "energy_above_hull_meV_per_atom": 52, "magnetic_order": "antiferromagnetic"}, "run_times": {"this_property": ["Our DFT code, r²SCAN single point with Bader charges (36 atoms, 96 k-points, spin-polarised): 3.6 min on 16 vCPUs (AMD EPYC)."]}}